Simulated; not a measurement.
{"formula": "LiTlSrO3", "space_group": "P2_1/m", "property": "electric field gradients and quadrupole couplings", "method": {"name": "r²SCAN", "program": "dft", "known_error": "In our tests on 74 crystals, 83 quadrupole couplings of various elements lay typically 10% from the measured ones, and within 25% four times in five, though small ones can be far off."}, "notes": ["The gradients are for atoms at rest. Vzz is the tensor's principal value of largest size. A coupling is the size of eQVzz/h, for the isotope's tabulated quadrupole moment Q (Stone, IAEA, INDC(NDS)-0833, 2021). A site's number counts its element's sites in the structure's order.", "Spin–orbit coupling is left out, which can move the gradients at and beside Tl. In our tests it moved some heavy elements' by next to nothing, and Bi's in Bi₂Se₃ by over half.", "We haven't compared a gradient at Tl with measurement, so the known error doesn't cover it.", "The remaining notes are on the crystal's structure and ground state.", "The gap in r²SCAN is typically 20 to 30% too narrow, by our tests."], "caution": "Some of these results are doubtful; see the notes after them.", "structure": {"cell": {"a": 7.041, "b": 3.422, "c": 7.119, "beta": 103.68}, "sites": [["Li", "2e", 0.0888, 0.25, 0.0923], ["Tl", "2e", 0.6673, 0.25, 0.6725], ["Sr", "2e", 0.1854, 0.25, 0.727], ["O", "2e", 0.1096, 0.25, 0.3605], ["O", "2e", 0.5655, 0.25, 0.3445], ["O", "2e", 0.8162, 0.25, 0.9829]], "relaxed_in": "r²SCAN", "starting_structure": "a calculated one from the Alexandria database"}, "values": {"sites": {"Li": {"Vzz_1e21_V_per_m2": 0.045, "asymmetry": 0.98, "isotope": "7Li", "quadrupole_coupling_size_MHz": 0.043, "highest_NQR_line_MHz": 0.025}, "Tl": {"Vzz_1e21_V_per_m2": -18.0, "asymmetry": 0.39}, "Sr": {"Vzz_1e21_V_per_m2": -2.9, "asymmetry": 0.46, "isotope": "87Sr", "quadrupole_coupling_size_MHz": 21.4, "highest_NQR_line_MHz": 3.5}, "O1": {"Vzz_1e21_V_per_m2": -6.05, "asymmetry": 0.15, "isotope": "17O", "quadrupole_coupling_size_MHz": 3.75, "highest_NQR_line_MHz": 1.12}, "O2": {"Vzz_1e21_V_per_m2": -2.63, "asymmetry": 0.42, "isotope": "17O", "quadrupole_coupling_size_MHz": 1.63, "highest_NQR_line_MHz": 0.473}, "O3": {"Vzz_1e21_V_per_m2": 8.62, "asymmetry": 0.06, "isotope": "17O", "quadrupole_coupling_size_MHz": 5.34, "highest_NQR_line_MHz": 1.6}}}, "ground_state": {"method": "r²SCAN", "program": "dft", "energy_above_hull_meV_per_atom": 27, "magnetic_order": "none"}, "notes_on_the_results": {"notes": ["Where the asymmetry is near 1, Vzz's sign and axis say little."]}, "run_times": {"this_property": ["r²SCAN single point with electric field gradients (12 atoms, 252 k-points): 27 s on 4 vCPUs (Intel Xeon)."]}}